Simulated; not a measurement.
{"formula": "FeRhPtZn", "space_group": "F-43m", "property": "magnetic moments under pressure", "method": {"name": "r²SCAN, from cells of slightly less and more volume with the shape and atoms relaxed, at 0 K", "program": "dft", "known_error": "In our tests of r²SCAN on three strongly magnetic metals, the net moment's fall with pressure was within 12% of the measured one in two of them, but three times too small in YFe₂, and in 29 crystals whose d ln m/d ln V was 1 or more, another meta-GGA found no magnetic order in half, and typically differed by a factor of two in the rest."}, "notes": ["The values leave out spin–orbit coupling.", "The remaining notes are on the crystal's structure and ground state.", "r²SCAN puts the magnetic metals Cr, Fe and Co too low in energy beside many of their compounds, so one that has been made can seem unstable, most of all where that element is among its competing phases.", "r²SCAN can give a metal moments that are too large, or that the real one lacks, and can choose the wrong order."], "caution": "Some of these results are doubtful; see the notes after them.", "values": {"log_moment_slope_with_log_volume": 0.42, "hydrostatic_bulk_modulus_GPa": 208}, "structure": {"cell": {"a": 6.028}, "sites": [["Fe", "4a", 0, 0, 0], ["Rh", "4c", 0.25, 0.25, 0.25], ["Pt", "4d", 0.75, 0.75, 0.75], ["Zn", "4b", 0.5, 0.5, 0.5]], "relaxed_in": "r²SCAN", "starting_structure": "a calculated one from the Alexandria database"}, "ground_state": {"method": "r²SCAN", "program": "dft", "energy_above_hull_meV_per_atom": 17, "magnetic_order": "ferromagnetic"}, "notes_on_the_results": {"notes": ["With 2% less and more volume (steps of 0.02 in ln V), and the shape and atoms relaxed, in the same magnetic order, the pressure changes by +4.37 and −3.95 GPa, which is a bulk modulus of 208 GPa.", "The integral of the spin density's size, which is 1.16 μB per atom, changes by −0.77% when squeezed and by +0.93% when stretched, so d ln m/d ln V is 0.42. The net moment changes by −0.023 and +0.029 μB per formula unit.", "In this method a strain lowers the structure's energy, so it is mechanically unstable, and these results are for it with its symmetry kept.", "The remaining notes are on the crystal's structure and ground state.", "Spin–orbit coupling takes the ground state's density of states at the Fermi level from 0.83 to 0.65 per eV per atom. So large a change may come from a sharp peak, and is then unreliable."]}, "run_times": {"this_property": ["r²SCAN relaxation in a fixed cell, 3 runs (4 atoms, 16×16×16 k-mesh, spin-polarised, 1 step): 6 to 18 s each on 16 vCPUs, summing to 32 s."]}}